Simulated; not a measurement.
{"formula": "Cs2Bi2MnS5", "space_group": "Pnma", "property": "electric field gradients and quadrupole couplings", "method": {"name": "r²SCAN+rVV10", "program": "dft", "known_error": "In our tests on 74 crystals, none a known magnet or with a U, 83 quadrupole couplings lay typically 10% from the measured ones, but small ones can be far off, and in four salts with nearly degenerate d orbitals Fe's Mössbauer splittings were mostly 1.6 to 3 times too large."}, "notes": ["The gradients are for atoms at rest. Vzz is the tensor's principal value of largest size. A coupling is the size of eQVzz/h, for the isotope's tabulated quadrupole moment Q (Stone, IAEA, INDC(NDS)-0833, 2021, and for Bi arXiv:2503.19488). A site's number counts its element's sites in the structure's order. The gradients are calculated with harder PAW data than usual, which can change the gradients at elements other than Bi by about a tenth.", "Spin–orbit coupling is left out, which can move the gradients at and beside Bi. In our tests it moved some heavy elements' by next to nothing, and Bi's in Bi₂Se₃ by over half.", "The gradients are those of the magnetic state, whose order, uneven filling of the orbitals or slight distortion can give a site a gradient or an asymmetry that the structure's symmetry forbids. Where it makes a site's atoms differ, the largest is given. An NQR line leaves out the hyperfine field of that order, which would split it.", "The remaining notes are on the crystal's structure and ground state.", "Without spin–orbit coupling, the gap in r²SCAN+rVV10 of a compound of Pb, Bi or Po can be far wider than the real one, as it is in PbTe and Bi₂Te₃.", "With spin–orbit coupling a gap in r²SCAN+rVV10 is usually too narrow, so it needn't be nearer the real one than the gap without.", "r²SCAN+rVV10 can choose the wrong magnetic order, or give one to a crystal that really has none."], "caution": "Some of these results are doubtful; see the notes after them.", "values": {"sites": {"Cs1": {"Vzz_1e21_V_per_m2": -7.04, "asymmetry": 0.44, "isotope": "133Cs", "quadrupole_coupling_size_MHz": 0.584, "highest_NQR_line_MHz": 0.123}, "Cs2": {"Vzz_1e21_V_per_m2": -10.5, "asymmetry": 0.65, "isotope": "133Cs", "quadrupole_coupling_size_MHz": 0.873, "highest_NQR_line_MHz": 0.179}, "Bi1": {"Vzz_1e21_V_per_m2": -15.7, "asymmetry": 0.21, "Vzz_axis": "towards a neighbouring S", "isotope": "209Bi", "quadrupole_coupling_size_MHz": 160, "highest_NQR_line_MHz": 26.6}, "Bi2": {"Vzz_1e21_V_per_m2": 1.71, "asymmetry": 0.12, "Vzz_axis": "at 77° to its shortest bond (to S)", "isotope": "209Bi", "quadrupole_coupling_size_MHz": 17.5, "highest_NQR_line_MHz": 2.91}, "Mn": {"Vzz_1e21_V_per_m2": 1.58, "asymmetry": 0.08, "isotope": "55Mn", "quadrupole_coupling_size_MHz": 12.6, "highest_NQR_line_MHz": 3.77}, "S1": {"Vzz_1e21_V_per_m2": -3.35, "asymmetry": 0.64, "isotope": "33S", "quadrupole_coupling_size_MHz": 5.61, "highest_NQR_line_MHz": 2.99}, "S2": {"Vzz_1e21_V_per_m2": -4.34, "asymmetry": 0.56, "isotope": "33S", "quadrupole_coupling_size_MHz": 7.28, "highest_NQR_line_MHz": 3.83}, "S3": {"Vzz_1e21_V_per_m2": -4.18, "asymmetry": 0.89, "isotope": "33S", "quadrupole_coupling_size_MHz": 7.01, "highest_NQR_line_MHz": 3.94}, "S4": {"Vzz_1e21_V_per_m2": 5.56, "asymmetry": 0.22, "isotope": "33S", "quadrupole_coupling_size_MHz": 9.32, "highest_NQR_line_MHz": 4.7}, "S5": {"Vzz_1e21_V_per_m2": 3.15, "asymmetry": 0.04, "isotope": "33S", "quadrupole_coupling_size_MHz": 5.29, "highest_NQR_line_MHz": 2.64}}}, "structure": {"cell": {"a": 15.835, "b": 4.121, "c": 18.28}, "sites": [["Cs", "4c", 0.0069, 0.25, 0.1233], ["Cs", "4c", 0.4626, 0.25, 0.8831], ["Bi", "4c", 0.2529, 0.25, 0.5169], ["Bi", "4c", 0.2923, 0.25, 0.1973], ["Mn", "4c", 0.2083, 0.25, 0.8549], ["S", "4c", 0.1067, 0.25, 0.7557], ["S", "4c", 0.139, 0.25, 0.9722], ["S", "4c", 0.2123, 0.25, 0.3446], ["S", "4c", 0.3186, 0.25, 0.6491], ["S", "4c", 0.3652, 0.25, 0.0616]], "relaxed_in": "r²SCAN+rVV10", "starting_structure": "a calculated one from the Materials Project"}, "ground_state": {"method": "r²SCAN+rVV10", "program": "dft", "energy_above_hull_meV_per_atom": 1, "magnetic_order": "antiferromagnetic"}, "notes_on_the_results": {"notes": ["By Löwdin's projections, Bi1's p orbital along the axis of Vzz holds 0.74 electrons, and the two across it 0.72 each on average; Bi2's p orbital along the axis of Vzz holds 0.70 electrons, and the two across it 0.72 each on average. These counts move charge from anions to cations, so they compare only between sites with like neighbours, and to about 0.03 electron. In our tests an imbalance of under 0.2 electron followed the gradient poorly.", "Where the asymmetry is near 1, Vzz's sign and axis say little.", "The remaining notes are on the crystal's structure and ground state.", "The ground state's band edges weren't searched for again with spin–orbit coupling, so its gap with that may be too wide."]}, "run_times": {"this_property": ["r²SCAN+rVV10 single point with electric field gradients (80 atoms, 20 k-points, spin-polarised, 800 eV cutoff): 25 min on 32 vCPUs (AMD EPYC).", "r²SCAN+rVV10 single point (80 atoms, 20 k-points, spin-polarised): 13 min on 16 vCPUs (AMD EPYC).", "Together these used 17 vCPU-hours."]}}